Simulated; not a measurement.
{"formula": "TaMo2O8", "space_group": "Cm", "property": "surface energy and band edges", "of": {"face": "(2 0 1)", "terminations": ["O, with O at 0.34 Å and O at 1.13 Å beneath it as cut", "O, with 2 O at 1.20 Å beneath it as cut"]}, "method": {"name": "r²SCAN+U (U = 2.7 eV on Mo) on a slab", "program": "dft"}, "notes": ["The cut breaks 4.1 Mo–O (1.94 to 2.17 Å) and 2.0 Ta–O (2.13 Å) bonds per nm², for the two new faces together.", "The slab's two sides differ, so its energy and stress are their means, and any pair of numbers is in the order of the terminations.", "With a U, the d or f electrons at a face may have several states, and no other was sought.", "The slab is bare and stoichiometric. A learned potential (PET-OMat) chose its cut.", "The values leave out spin–orbit coupling.", "The remaining notes are on the crystal's structure and ground state.", "The gap in r²SCAN+U may be too narrow, but a U on Mo or W can also open a gap in a crystal that is really a metal.", "r²SCAN+U can choose the wrong magnetic order, or give one to a crystal that really has none.", "A U can give moments to a compound with one d electron that really has none, as it does the metal SrVO₃, and VO₂, whose ions really pair."], "caution": "Some of these results are doubtful; see the notes after them.", "structure": {"cell": {"a": 9.423, "b": 5.896, "c": 6.397, "beta": 96.24}, "sites": [["Ta", "2a", 0, 0, 0], ["Mo", "2a", 0.3617, 0, 0.3067], ["Mo", "2a", 0.6281, 0, 0.7107], ["O", "2a", 0.175, 0, 0.2404], ["O", "2a", 0.4055, 0, 0.5822], ["O", "2a", 0.6746, 0, 0.463], ["O", "2a", 0.8196, 0, 0.8572], ["O", "4b", 0.0837, 0.2287, 0.8494], ["O", "4b", 0.4309, 0.2476, 0.1986]], "relaxed_in": "r²SCAN+U (U = 2.7 eV on Mo)", "starting_structure": "a calculated one from the Alexandria database", "slab": {"atoms": 110, "thickness_A": 17.9, "surface_cell": {"a": 5.9, "b": 16.69, "gamma": 90.0}}}, "values": {"mean_surface_energy_J_per_m2": null, "ionisation_energy_eV": null, "electron_affinity_eV": null}, "ground_state": {"method": "r²SCAN+U", "program": "dft", "energy_above_hull_meV_per_atom": 44, "magnetic_order": "antiferromagnetic"}, "notes_on_the_results": {"notes": ["Those differ slightly, which adds to the error of any difference between the runs, and can by itself fail a check.", "As cut, the slab has an electric field inside, from a polar cut or from charge that passes between its sides, and it wasn't relaxed. Another termination of this face needn't have one. Such a field tilts a slab's levels, and makes its energy depend on its thickness. So its figures are unreliable, and none is given as a value."], "on_the_method": {"known_error": "None applies, since it gives no value."}}, "run_times": {"this_property": ["The learned potential PET-OMat, first guess at the structure, which DFT may not use (22 atoms): 15 s on 4 vCPUs (AMD EPYC).", "The learned potential PET-OMat, screening and relaxations of candidate slabs, 4 runs: from 2.2 min (at most 96 atoms, 1 face) to 6.9 min (at most 96 atoms, 12 faces) on 16 vCPUs (Intel Xeon), summing to 16 min.", "r²SCAN+U single point (66 atoms, 12 k-points, spin-polarised, cell with vacuum): 8.5 min on 16 vCPUs (AMD EPYC).", "r²SCAN+U single point (110 atoms, 8 k-points, spin-polarised, cell with vacuum): 9.8 min on 32 vCPUs (AMD EPYC).", "r²SCAN+U single point, 12 runs (spin-polarised): from 13 s (22 atoms, 48 k-points) to 25 min (66 atoms, 60 k-points, cell with vacuum) on 16 vCPUs (AMD EPYC), summing to 55 min.", "r²SCAN+U single point, 3 runs (spin-polarised, cell with vacuum): from 15 min (110 atoms, 40 k-points) to 37 min (132 atoms, 25 k-points) on 32 vCPUs (AMD EPYC), summing to 70 min.", "r²SCAN+U relaxation in a fixed cell, 5 runs (spin-polarised): from 56 s (22 atoms, 56 k-points, 8 steps) to 19 min (110 atoms, 8 k-points, cell with vacuum, 17 steps) on 16 vCPUs (AMD EPYC), summing to 41 min.", "r²SCAN+U single point with band energies (110 atoms, 10 k-points, bands at 22 k-points, spin-polarised, cell with vacuum): 9.3 min on 16 vCPUs (AMD EPYC).", "r²SCAN+U single point with band energies (22 atoms, 24 k-points, bands at 1 k-point, spin-polarised): 22 s on 4 vCPUs (AMD EPYC).", "HSE06 single point with band energies, 2 runs (22 atoms, 24 k-points, bands at 4 k-points, spin-polarised): 56 to 60 s each on 16 vCPUs (AMD EPYC).", "PBEsol+U single point, 2 runs (22 atoms, 8 k-points, spin-polarised): 9 to 10 s each on 4 vCPUs (AMD EPYC).", "PBEsol+U search for the lowest filling of the orbitals (22 atoms, 8 k-points, spin-polarised, light settings): 37 s on 4 vCPUs (AMD EPYC).", "Together these used 78 vCPU-hours.", "These runs were for 4 cuts of its faces together."]}}